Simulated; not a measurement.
{"formula": "Fe2AsTe3", "space_group": "Pm", "property": "plasma frequency and Fermi velocity", "method": {"name": "r²SCAN", "program": "The DFT code and BoltzTraP2 26.3.1", "known_error": "In our tests on 28 metals, its plasma frequencies missed the measured ones by 13% in the median and were mostly too high, most of all in the magnets Fe and FeSn, at 1.7 and 2.6 times the measured."}, "notes": ["BoltzTraP2 interpolated the bands from 462 irreducible k-points. The sums over the Fermi surface are at 300 K, without spin–orbit coupling. The plasma frequency is Drude's, unscreened. All electrons are taken to have one mean free path λ, which isn't calculated. Correlations that make electrons heavier are left out.", "These are the figures of the magnetic order that is given, and can change much with that order.", "The remaining notes are on the crystal's structure and ground state.", "r²SCAN can give a metal moments that are too large, or that the real one lacks, and can choose the wrong order."], "structure": {"cell": {"a": 5.206, "b": 3.783, "c": 6.19, "beta": 90.5}, "sites": [["Fe", "1a", 0, 0, 0], ["Fe", "1b", 0.4781, 0.5, 0.4842], ["As", "1a", 0.2081, 0, 0.3459], ["Te", "1a", 0.7947, 0, 0.6218], ["Te", "1b", 0.2741, 0.5, 0.8567], ["Te", "1b", 0.7192, 0.5, 0.1302]], "relaxed_in": "r²SCAN", "starting_structure": "a calculated one from the Open Quantum Materials Database"}, "values": {"plasma_frequency_eV": 1.85, "rms_fermi_velocity_1e5_m_per_s": 3.89, "resistivity_times_mean_free_path_1e-16_ohm_m2": 58.5, "lowest_plasma_frequency_eV": 1.29, "highest_plasma_frequency_eV": 2.3, "resistivity_times_mean_free_path_along_best_axis_1e-16_ohm_m2": 40.4, "resistivity_times_mean_free_path_along_worst_axis_1e-16_ohm_m2": 106, "spin_polarisation_of_current_percent": 42}, "ground_state": {"method": "r²SCAN", "program": "dft", "energy_above_hull_meV_per_atom": 67, "magnetic_order": "ferrimagnetic"}, "notes_on_the_results": {"notes": ["The plasma frequency is 2.30 eV along b, 1.84 along [101] and 1.29 at 11° from [10−1], with a root mean square of 1.85.", "The resistivity times λ is 40.4 × 10⁻¹⁶ Ω m² along b, 58.5 at 7° from [101] and 106 at 17° from [10−1], with a harmonic mean of 58.5.", "The mean plasma frequency is 1.56 eV for the majority spin and 1.00 eV for the minority spin, which add in squares. In these sums the two spins have 0.12 and 0.05 states per eV and atom, with root-mean-square velocities of 3.93 and 3.81 × 10⁵ m/s. With one relaxation time, the current's spin polarisation is 42%, in favour of the majority spin."]}, "run_times": {"this_property": ["r²SCAN single point with band energies, 3 runs (6 atoms, 704 k-points, spin-polarised): from 27 s (bands at 171 k-points) to 48 s (bands at 320 k-points) on 16 vCPUs (AMD EPYC), summing to 1.8 min.", "BoltzTraP2, band interpolation and Boltzmann transport, 2 runs (6 atoms, 7 bands): 3 s (171 irreducible k-points) and 4 s (462 irreducible k-points) on 4 vCPUs (AMD EPYC).", "Together these used 29 vCPU-minutes."]}}